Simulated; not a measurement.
{"material": "amorphous SiO₂/largely crystalline HfO₂ with an oxide layer of 75% Ga and 25% Pr", "family": "dipole layers between amorphous silica and largely crystalline hafnia", "design": {"dopant": "Ga", "codopant": "Pr", "share": 25}, "added_cations_1e14_per_cm2": {"Ga": 5.44, "Pr": 1.81}, "method": "Learned potentials made this structure. NEP89 quenched the two films, and PET-MAD relaxed them, and then, with every mass set to 25 u, melted the middle of the stack at 5000 K, held it at 3200 K for 4.5 ps, cooled it to 1400 K in 9 ps and then to 100 K, and relaxed it. r²SCAN in our DFT code at 500 eV (PAW, Γ point, dipole correction) then relaxed it for up to 12 steps, towards 0.12 eV/Å. Atoms tagged 0 stayed where the potentials put them, and those tagged 2 moved as one body. The undoped stacks' and crystalline oxides' values were calculated beforehand in our DFT code, with the same PAW files. A threshold shift is the vacuum step of a blank, which is the same stack with a layer of HfO₂, less this stack's. The learned potential is poor for open 4f shells, so it melted La in place of Pr, and only the DFT relaxation tells the two apart. There Pr is trivalent, with its 4f electrons held in the core, so their levels are left out of the gap.", "check_against_measurements": "This method missed its check: for six elements, differences between mean shifts were 0.32 V off, where 0.25 was allowed and predicting no change gives 0.44. That supports a large change's direction, and not its size. The other quantities are unchecked. No measured shift was compared for Ga. No measured shift was compared for Pr.", "limits": "There is no silicon channel, gate metal or fixed charge, and the layer was put at the interface by hand. The potentials have no explicit long-range electrostatics. PET-MAD's energies favour large dipoles more than r²SCAN's do, so it probably exaggerates differences between layers. The slab's free faces can set its gap. The melt's height is fixed by an assumed volume for each oxide, which the added thickness mostly repeats.", "note": "This is one small glass. Its step scatters from glass to glass by 0.6 to 1.2 V, depending on the layer, so only the mean of many is a prediction. A state's shares are as our DFT code divides it among the atoms, and another division would give other shares.", "caution": "Some of these results are doubtful; see the notes after them.", "zero_of_the_shifts": "The blank only adds HfO₂ to HfO₂, which should shift nothing, yet its vacuum step lies 0.26 ± 0.05 V from that of the stack with no layer, for an unknown cause. So the zero of these shifts is unsure by about that much, and those from the blank were mostly more negative than the measured ones. This layer's mean shift is negative from the blank and positive from the stack with no layer, so the calculation doesn't show which way it moves a threshold.", "threshold_shift_of_all_cells_V": {"mean": -0.034, "standard_error": 0.068, "cells": 127, "mean_from_the_stack_with_no_layer": 0.227}, "r2SCAN": {"vacuum_step_hafnia_less_silica_eV": -1.301, "slab_gap_eV": 4.341, "highest_filled_state_shares": {"O": 0.94, "Si": 0.0, "Hf": 0.04, "Ga": 0.01, "Pr": 0.0}, "lowest_empty_state_shares": {"O": 0.4, "Si": 0.0, "Hf": 0.6, "Ga": 0.0, "Pr": 0.0}, "threshold_shift_V": 0.505, "largest_force_left_eV_per_angstrom": 0.145, "dopants": {"Ga": {"effective_coordination_number": 4.0, "oxygen_bond_angstrom": 1.856, "share_of_its_oxygens_on_Si": 0.18, "share_of_its_oxygens_on_Hf": 0.73}, "Pr": {"effective_coordination_number": 5.88, "oxygen_bond_angstrom": 2.438, "share_of_its_oxygens_on_Si": 0.08, "share_of_its_oxygens_on_Hf": 0.83}}, "Si_O_Si_bridges": 46, "oxygens_on_one_Si": 4, "O_O_bonds": 0}, "structure_from_the_learned_potentials": {"cell_angstrom": [10.5, 10.5, 29.0], "elements": "O Si O O Si O O O Si O O O Si Si O O Si O O Si Si Si O O O O O O O Si Si O O Si O Si Si O Si O O O O O O O Si O O Si O Si O Si O Si O O O Si O O O Si O O Si Si O O O O O O Hf O O Hf O Hf O Hf O O Hf O O O O O O Hf O O Hf Hf O O Hf O Hf O O O O O O Hf Hf Hf O Hf O Hf Hf O Hf O O O O Hf O O O Hf Hf O O Hf O O O Hf O O Hf O O O Hf O O O Ga Ga O Ga O O O Ga Pr O O O O O Ga Ga O Pr O O", "tags": "11101001111001111000000001101101110011010000100011111010011010010000101122212222121121212211212111112211211111222112112211221221122212111222122111111111111111111111", "positions_angstrom": [[0.552, 7.937, 12.38], [9.88, 9.038, 12.108], [5.972, 6.159, 9.247], [5.727, 4.44, 7.446], [4.7, 8.739, 11.541], [9.86, 3.636, 6.046], [4.069, 10.345, 7.785], [7.503, 7.791, 10.614], [0.625, 1.22, 12.017], [6.821, 3.76, 9.733], [5.74, 8.037, 12.605], [3.89, 1.062, 5.442], [5.192, 7.603, 6.23], [5.836, 1.151, 10.984], [0.993, 5.222, 10.548], [3.238, 5.759, 9.24], [1.673, 6.21, 9.415], [2.062, 2.992, 5.795], [9.553, 6.292, 6.204], [6.739, 4.906, 8.603], [4.602, 10.347, 6.239], [10.162, 10.208, 6.672], [0.714, 2.523, 7.982], [4.682, 3.587, 5.358], [3.867, 2.398, 7.701], [7.446, 6.246, 12.986], [2.793, 3.66, 11.447], [0.279, 1.008, 5.875], [9.032, 2.443, 9.458], [8.452, 8.589, 9.529], [3.622, 2.554, 6.081], [1.761, 7.68, 10.14], [4.797, 2.08, 11.818], [7.336, 7.617, 12.245], [6.201, 0.14, 6.407], [4.479, 6.776, 9.074], [2.022, 7.697, 11.757], [0.566, 1.249, 10.396], [4.22, 1.172, 8.727], [3.181, 1.347, 9.952], [7.399, 4.626, 5.47], [4.439, 8.884, 5.532], [8.222, 4.952, 7.917], [5.248, 6.187, 5.435], [5.681, 1.255, 9.368], [1.017, 6.368, 7.911], [5.783, 4.693, 5.853], [9.318, 7.638, 8.54], [2.626, 6.264, 12.243], [1.82, 4.844, 11.972], [2.228, 1.286, 12.368], [3.23, 2.113, 11.404], [0.02, 10.379, 12.669], [8.778, 4.847, 6.37], [5.416, 10.15, 11.374], [7.301, 9.563, 6.91], [8.658, 9.953, 6.131], [10.294, 2.389, 12.665], [3.204, 8.758, 12.219], [10.303, 7.266, 7.295], [7.341, 1.588, 11.276], [10.142, 0.188, 8.226], [4.367, 7.405, 7.6], [7.962, 2.958, 10.581], [7.586, 9.566, 8.512], [0.325, 8.695, 6.642], [10.347, 1.604, 8.993], [0.586, 2.57, 6.367], [0.491, 5.802, 16.14], [6.732, 8.081, 6.507], [9.514, 9.29, 10.538], [4.506, 7.97, 10.159], [8.768, 9.433, 21.628], [5.269, 6.71, 21.827], [1.77, 8.185, 23.213], [5.474, 0.104, 17.941], [3.511, 1.789, 23.636], [0.016, 0.348, 22.106], [5.262, 4.181, 21.63], [0.016, 5.597, 22.113], [0.02, 5.069, 19.876], [5.271, 8.184, 23.217], [3.403, 0.059, 19.835], [8.71, 10.324, 17.651], [7.017, 0.346, 22.114], [5.175, 5.148, 18.213], [7.015, 1.786, 23.642], [6.742, 2.983, 19.455], [0.019, 9.48, 23.58], [1.767, 6.71, 21.825], [6.947, 8.882, 15.381], [8.638, 3.926, 19.62], [1.766, 1.461, 21.821], [9.107, 2.138, 19.014], [8.763, 2.933, 23.218], [1.708, 9.314, 19.459], [5.591, 2.561, 17.032], [3.702, 2.884, 19.377], [8.695, 8.929, 16.161], [3.538, 8.105, 19.616], [1.763, 2.932, 23.214], [7.022, 9.48, 23.59], [1.223, 2.526, 18.423], [3.186, 3.512, 16.049], [3.518, 7.04, 23.636], [5.301, 7.713, 17.762], [5.991, 4.024, 14.3], [5.144, 4.243, 16.041], [7.036, 1.472, 18.142], [3.585, 6.586, 18.309], [0.015, 1.785, 23.638], [3.517, 5.597, 22.112], [8.768, 6.711, 21.826], [10.29, 1.552, 17.427], [1.98, 3.916, 19.588], [8.766, 1.463, 21.824], [0.088, 6.337, 18.048], [8.74, 7.463, 17.477], [3.521, 9.482, 23.588], [0.02, 7.038, 23.641], [3.723, 6.086, 16.105], [8.832, 9.274, 19.553], [5.274, 9.431, 21.632], [5.267, 1.459, 21.828], [7.182, 5.46, 19.954], [8.77, 8.184, 23.214], [7.016, 5.596, 22.115], [1.956, 5.25, 18.079], [7.094, 8.142, 19.489], [3.516, 0.347, 22.111], [7.006, 4.228, 23.591], [1.773, 9.432, 21.627], [3.29, 9.503, 15.795], [5.263, 2.934, 23.216], [7.108, 0.159, 19.943], [0.02, 10.467, 20.02], [5.29, 9.288, 19.423], [8.757, 4.183, 21.633], [7.021, 7.036, 23.642], [1.763, 4.181, 21.631], [6.921, 6.463, 18.209], [0.009, 4.228, 23.587], [3.512, 4.232, 23.588], [0.017, 9.074, 15.485], [2.104, 4.994, 16.025], [8.289, 4.128, 16.25], [8.888, 4.212, 14.552], [10.489, 3.336, 14.166], [8.327, 3.926, 11.787], [6.896, 5.412, 16.392], [0.325, 2.436, 15.761], [7.481, 4.466, 13.297], [3.446, 1.43, 17.498], [8.272, 2.313, 16.693], [1.204, 4.548, 13.442], [8.499, 8.613, 12.866], [8.934, 4.925, 17.872], [3.488, 5.404, 20.055], [5.16, 3.966, 19.695], [1.614, 9.114, 16.318], [10.428, 7.963, 19.44], [4.901, 8.081, 15.167], [1.301, 10.464, 17.664], [1.797, 7.815, 17.736]]}, "structure_after_r2SCAN": {"cell_angstrom": [10.5, 10.5, 29.0], "elements": "O Si O O Si O O O Si O O O Si Si O O Si O O Si Si Si O O O O O O O Si Si O O Si O Si Si O Si O O O O O O O Si O O Si O Si O Si O Si O O O Si O O O Si O O Si Si O O O O O O Hf O O Hf O Hf O Hf O O Hf O O O O O O Hf O O Hf Hf O O Hf O Hf O O O O O O Hf Hf Hf O Hf O Hf Hf O Hf O O O O Hf O O O Hf Hf O O Hf O O O Hf O O Hf O O O Hf O O O Ga Ga O Ga O O O Ga Pr O O O O O Ga Ga O Pr O O", "tags": "11101001111001111000000001101101110011010000100011111010011010010000101122212222121121212211212111112211211111222112112211221221122212111222122111111111111111111111", "positions_angstrom": [[0.648, 8.219, 12.38], [9.913, 9.25, 12.102], [5.968, 6.146, 9.277], [5.727, 4.44, 7.446], [4.777, 8.757, 11.482], [9.86, 3.636, 6.046], [4.069, 10.345, 7.785], [7.54, 7.879, 10.605], [0.696, 1.374, 11.915], [6.766, 3.694, 9.659], [5.781, 8.0, 12.537], [3.89, 1.062, 5.442], [5.192, 7.603, 6.23], [5.888, 1.165, 10.971], [1.007, 5.265, 10.548], [3.232, 5.781, 9.264], [1.672, 6.253, 9.408], [2.062, 2.992, 5.795], [9.553, 6.292, 6.204], [6.739, 4.906, 8.603], [4.602, 10.347, 6.239], [10.162, 10.208, 6.672], [0.714, 2.523, 7.982], [4.682, 3.587, 5.358], [3.867, 2.398, 7.701], [7.734, 6.407, 12.944], [2.885, 3.735, 11.462], [0.279, 1.008, 5.875], [9.03, 2.423, 9.408], [8.498, 8.639, 9.517], [3.622, 2.554, 6.081], [1.754, 7.738, 10.109], [4.857, 2.087, 11.819], [7.417, 7.747, 12.231], [6.201, 0.14, 6.407], [4.479, 6.776, 9.074], [2.058, 7.82, 11.713], [0.657, 1.22, 10.316], [4.22, 1.172, 8.727], [3.22, 1.397, 9.969], [7.399, 4.626, 5.47], [4.439, 8.884, 5.532], [8.222, 4.952, 7.917], [5.248, 6.187, 5.435], [5.692, 1.22, 9.359], [1.017, 6.368, 7.911], [5.783, 4.693, 5.853], [9.318, 7.638, 8.54], [2.632, 6.371, 12.193], [1.886, 4.917, 11.925], [2.274, 1.345, 12.354], [3.299, 2.173, 11.41], [-0.107, 10.677, 12.622], [8.778, 4.847, 6.37], [5.524, 10.155, 11.388], [7.301, 9.563, 6.91], [8.658, 9.953, 6.131], [10.524, 2.744, 12.299], [3.292, 8.825, 12.185], [10.303, 7.266, 7.295], [7.386, 1.634, 11.261], [10.142, 0.188, 8.226], [4.367, 7.405, 7.6], [7.964, 2.978, 10.495], [7.586, 9.566, 8.512], [0.325, 8.695, 6.642], [10.347, 1.604, 8.993], [0.586, 2.57, 6.367], [0.496, 6.164, 15.617], [6.732, 8.081, 6.507], [9.553, 9.363, 10.518], [4.519, 8.016, 10.106], [8.701, 9.658, 21.113], [5.202, 6.936, 21.312], [1.702, 8.41, 22.698], [5.341, 0.35, 17.437], [3.443, 2.014, 23.122], [-0.052, 0.573, 21.592], [5.195, 4.406, 21.115], [-0.052, 5.822, 21.598], [-0.05, 5.319, 19.408], [5.204, 8.409, 22.702], [3.338, 0.282, 19.346], [8.66, 10.479, 17.168], [6.949, 0.572, 21.599], [5.081, 5.407, 17.696], [6.947, 2.011, 23.127], [6.653, 3.258, 18.93], [-0.048, 9.705, 23.065], [1.699, 6.935, 21.31], [6.797, 9.239, 15.01], [8.58, 4.168, 19.113], [1.698, 1.686, 21.306], [8.964, 2.335, 18.597], [8.696, 3.158, 22.703], [1.668, 9.536, 18.967], [5.499, 2.803, 16.542], [3.615, 3.131, 18.837], [8.6, 9.121, 15.623], [3.467, 8.314, 19.148], [1.696, 3.157, 22.699], [6.955, 9.705, 23.075], [1.12, 2.724, 18.007], [3.112, 3.793, 15.584], [3.451, 7.265, 23.122], [5.186, 7.971, 17.268], [5.942, 4.202, 13.863], [5.054, 4.483, 15.584], [6.912, 1.698, 17.665], [3.468, 6.81, 17.817], [-0.052, 2.01, 23.123], [3.449, 5.822, 21.597], [8.7, 6.936, 21.311], [10.194, 1.665, 17.104], [1.887, 4.166, 19.07], [8.698, 1.688, 21.309], [0.028, 6.56, 17.501], [8.621, 7.642, 16.93], [3.454, 9.708, 23.073], [-0.047, 7.263, 23.126], [3.668, 6.373, 15.557], [8.767, 9.478, 19.043], [5.207, 9.656, 21.117], [5.199, 1.684, 21.313], [7.14, 5.713, 19.415], [8.702, 8.409, 22.699], [6.948, 5.821, 21.6], [1.86, 5.503, 17.592], [7.01, 8.387, 18.973], [3.448, 0.572, 21.596], [6.939, 4.454, 23.076], [1.705, 9.657, 21.112], [3.164, 10.017, 15.382], [5.196, 3.16, 22.701], [7.0, 0.389, 19.434], [-0.062, 10.706, 19.498], [5.193, 9.543, 18.92], [8.69, 4.408, 21.118], [6.953, 7.262, 23.127], [1.696, 4.406, 21.116], [6.813, 6.732, 17.704], [-0.059, 4.454, 23.072], [3.444, 4.457, 23.073], [-0.046, 9.306, 15.039], [2.061, 5.307, 15.265], [8.196, 4.27, 15.878], [8.913, 4.29, 14.238], [10.484, 3.409, 13.964], [8.376, 4.069, 11.56], [6.863, 5.577, 15.958], [0.359, 2.369, 15.391], [7.5, 4.624, 13.031], [3.308, 1.712, 16.934], [8.205, 2.46, 16.254], [1.329, 4.675, 13.453], [8.528, 8.818, 12.87], [9.011, 5.069, 17.358], [3.432, 5.63, 19.552], [5.062, 4.2, 19.169], [1.532, 9.42, 15.855], [10.36, 8.202, 18.874], [4.725, 8.486, 14.878], [1.241, 10.687, 17.241], [1.797, 8.095, 17.22]]}, "notes_on_the_results": {"known_limit": "Where our DFT code holds a lanthanide's 4f shell in the core, it uses pslibrary's PAW files with an added f projector. That projector was set by agreement with VASP, so a repeat in VASP isn't wholly independent. "}, "run_times": ["melt and quench of 2 cells with the learned potential PET-MAD, 64 runs (164 atoms): 2,189 to 5,315 s each on 4 vCPUs (AMD EPYC, Intel Xeon).", "r²SCAN relaxation in our DFT code, 127 runs (164 atoms): 112 to 1,288 s each on 16 vCPUs (AMD EPYC, Intel Xeon).", "HSE06 single point in our DFT code, 4 runs (164 atoms): 423 to 804 s each on 16 vCPUs (AMD EPYC, Intel Xeon).", "r²SCAN relaxation in our DFT code (164 atoms): 599 s on 16 vCPUs (AMD EPYC)."]}